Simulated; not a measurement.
{"series": "Ions by the loss of O from Si(O)Meₙ, in the gas", "what_changes": "the number of Me ligands, n", "about": "These values are gathered from the members' own records, and the series may have further members that aren't given here. A pair of members is compared in the methods that have both. The methods disagree on it if two put it in opposite orders, each by more than any stated margin, and it's otherwise too close to tell if one is within that margin. Signs are counted likewise. A percentage is null where the mean size is within the margin. Agreement between methods doesn't show that they're right.", "quantities": [{"quantity": "the threshold at 0 K of dissociative attachment, with the electron on what is lost, in eV", "methods_and_checks": ["A threshold is the least energy that an electron has to bring for the parts at rest, with no barrier or resonance calculated, and a negative one means that the step gives out energy. Single points in PySCF, in a triple-zeta basis with diffuse functions (quadruple zeta for CCSD(T)), on ωB97X-D3(BJ) structures, with a shared spin–orbit shift and, unless the value is vertical, zero-point energy. A member may never have been made. Each ion has the lowest form that any start reached. Other isomers weren't searched for, and may lie lower. Thresholds of attachment aren't checked against measurements."], "members": [{"member": "e⁻ + SiO → Si + O⁻", "ωB97M-V": 6.78, "PBE0-D3(BJ)": 6.46, "r²SCAN-D4": 6.55, "B2GP-PLYP-D3(BJ)": 6.73, "CCSD(T)": 6.73}, {"member": "e⁻ + Si(O)Me → SiMe + O⁻", "ωB97M-V": 4.61, "PBE0-D3(BJ)": 4.64, "r²SCAN-D4": 4.83, "B2GP-PLYP-D3(BJ)": 4.75, "CCSD(T)": 4.67}, {"member": "e⁻ + Si(O)Me2 → SiMe2 + O⁻", "ωB97M-V": 5.06, "PBE0-D3(BJ)": 5.11, "r²SCAN-D4": 5.26, "B2GP-PLYP-D3(BJ)": 5.23, "CCSD(T)": 5.15}], "agreement": {"margin": 0.05, "all methods": {"on_each_member's_sign": {"agree": 3, "disagree": 0}, "on_each_pair's_order": {"agree": 3, "disagree": 0}}, "PBE0-D3(BJ) against ωB97M-V": {"on_each_member's_sign": {"agree": 3, "disagree": 0}, "on_each_pair's_order": {"agree": 3, "disagree": 0}, "mean_difference": -0.08, "mean_absolute_difference_as_percent_of_the_mean_size": 2.4, "mean_absolute_difference_in_changes_between_members_as_percent_of_their_mean_size": 17.1}, "r²SCAN-D4 against ωB97M-V": {"on_each_member's_sign": {"agree": 3, "disagree": 0}, "on_each_pair's_order": {"agree": 3, "disagree": 0}, "mean_difference": 0.0633, "mean_absolute_difference_as_percent_of_the_mean_size": 4.0, "mean_absolute_difference_in_changes_between_members_as_percent_of_their_mean_size": 20.7}, "B2GP-PLYP-D3(BJ) against ωB97M-V": {"on_each_member's_sign": {"agree": 3, "disagree": 0}, "on_each_pair's_order": {"agree": 3, "disagree": 0}, "mean_difference": 0.0867, "mean_absolute_difference_as_percent_of_the_mean_size": 2.2, "mean_absolute_difference_in_changes_between_members_as_percent_of_their_mean_size": 10.1}, "CCSD(T) against ωB97M-V": {"on_each_member's_sign": {"agree": 3, "disagree": 0}, "on_each_pair's_order": {"agree": 3, "disagree": 0}, "mean_difference": 0.0333, "mean_absolute_difference_as_percent_of_the_mean_size": 1.2, "mean_absolute_difference_in_changes_between_members_as_percent_of_their_mean_size": 6.5}}}, {"quantity": "the threshold at 0 K of dissociative ionisation, in eV", "methods_and_checks": ["A threshold is the least energy that an electron has to bring for the parts at rest, with no barrier or resonance calculated, and a negative one means that the step gives out energy. Single points in PySCF, in a triple-zeta basis with diffuse functions (quadruple zeta for CCSD(T)), on ωB97X-D3(BJ) structures, with a shared spin–orbit shift and, unless the value is vertical, zero-point energy. A member may never have been made. Each ion has the lowest form that any start reached. Other isomers weren't searched for, and may lie lower. The check that follows covers only the members that are marked as within it. On 16 measured thresholds of dissociative ionisation (of halomethanes, three hydrides and three carbonyls), ωB97M-V is off by a mean of 0.25 eV (2.1%), which passes the limit of 3% that was set beforehand, as do its trends."], "members": [{"member": "e⁻ + SiO → Si⁺ + O + 2 e⁻", "ωB97M-V": 16.15, "PBE0-D3(BJ)": 16.02, "r²SCAN-D4": 16.33, "B2GP-PLYP-D3(BJ)": 16.11, "CCSD(T)": 16.24}, {"member": "e⁻ + Si(O)Me → SiMe⁺ + O + 2 e⁻", "ωB97M-V": 12.87, "PBE0-D3(BJ)": 13.1, "r²SCAN-D4": 13.49, "B2GP-PLYP-D3(BJ)": 13.07, "CCSD(T)": 13.08}, {"member": "e⁻ + Si(O)Me2 → SiMe2⁺ + O + 2 e⁻", "ωB97M-V": 14.27, "PBE0-D3(BJ)": 14.04, "r²SCAN-D4": 14.23, "B2GP-PLYP-D3(BJ)": 14.24, "CCSD(T)": 14.39}], "agreement": {"margin": 0.05, "all methods": {"on_each_member's_sign": {"agree": 3, "disagree": 0}, "on_each_pair's_order": {"agree": 3, "disagree": 0}}, "PBE0-D3(BJ) against ωB97M-V": {"on_each_member's_sign": {"agree": 3, "disagree": 0}, "on_each_pair's_order": {"agree": 3, "disagree": 0}, "mean_difference": -0.0433, "mean_absolute_difference_as_percent_of_the_mean_size": 1.4, "mean_absolute_difference_in_changes_between_members_as_percent_of_their_mean_size": 14.0}, "r²SCAN-D4 against ωB97M-V": {"on_each_member's_sign": {"agree": 3, "disagree": 0}, "on_each_pair's_order": {"agree": 3, "disagree": 0}, "mean_difference": 0.253, "mean_absolute_difference_as_percent_of_the_mean_size": 1.9, "mean_absolute_difference_in_changes_between_members_as_percent_of_their_mean_size": 20.1}, "B2GP-PLYP-D3(BJ) against ωB97M-V": {"on_each_member's_sign": {"agree": 3, "disagree": 0}, "on_each_pair's_order": {"agree": 3, "disagree": 0}, "mean_difference": 0.0433, "mean_absolute_difference_as_percent_of_the_mean_size": 0.6, "mean_absolute_difference_in_changes_between_members_as_percent_of_their_mean_size": 7.3}, "CCSD(T) against ωB97M-V": {"on_each_member's_sign": {"agree": 3, "disagree": 0}, "on_each_pair's_order": {"agree": 3, "disagree": 0}, "mean_difference": 0.14, "mean_absolute_difference_as_percent_of_the_mean_size": 1.0, "mean_absolute_difference_in_changes_between_members_as_percent_of_their_mean_size": 3.7}}}, {"quantity": "the threshold at 0 K of dissociative attachment, with the electron on what remains, in eV", "methods_and_checks": ["A threshold is the least energy that an electron has to bring for the parts at rest, with no barrier or resonance calculated, and a negative one means that the step gives out energy. Single points in PySCF, in a triple-zeta basis with diffuse functions (quadruple zeta for CCSD(T)), on ωB97X-D3(BJ) structures, with a shared spin–orbit shift and, unless the value is vertical, zero-point energy. A member may never have been made. Each ion has the lowest form that any start reached. Other isomers weren't searched for, and may lie lower. Thresholds of attachment aren't checked against measurements."], "members": [{"member": "e⁻ + SiO → Si⁻ + O", "ωB97M-V": 6.97, "PBE0-D3(BJ)": 6.38, "r²SCAN-D4": 6.52, "B2GP-PLYP-D3(BJ)": 6.85, "CCSD(T)": 6.72}, {"member": "e⁻ + Si(O)Me → SiMe⁻ + O", "ωB97M-V": 5.38, "PBE0-D3(BJ)": 5.1, "r²SCAN-D4": 5.32, "B2GP-PLYP-D3(BJ)": 5.37, "CCSD(T)": 5.23}, {"member": "e⁻ + Si(O)Me2 → SiMe2⁻ + O", "ωB97M-V": 6.2, "PBE0-D3(BJ)": 5.93, "r²SCAN-D4": 6.09, "B2GP-PLYP-D3(BJ)": 6.19, "CCSD(T)": 6.09}], "agreement": {"margin": 0.05, "all methods": {"on_each_member's_sign": {"agree": 3, "disagree": 0}, "on_each_pair's_order": {"agree": 3, "disagree": 0}}, "PBE0-D3(BJ) against ωB97M-V": {"on_each_member's_sign": {"agree": 3, "disagree": 0}, "on_each_pair's_order": {"agree": 3, "disagree": 0}, "mean_difference": -0.38, "mean_absolute_difference_as_percent_of_the_mean_size": 6.1, "mean_absolute_difference_in_changes_between_members_as_percent_of_their_mean_size": 20.1}, "r²SCAN-D4 against ωB97M-V": {"on_each_member's_sign": {"agree": 3, "disagree": 0}, "on_each_pair's_order": {"agree": 3, "disagree": 0}, "mean_difference": -0.207, "mean_absolute_difference_as_percent_of_the_mean_size": 3.3, "mean_absolute_difference_in_changes_between_members_as_percent_of_their_mean_size": 24.5}, "B2GP-PLYP-D3(BJ) against ωB97M-V": {"on_each_member's_sign": {"agree": 3, "disagree": 0}, "on_each_pair's_order": {"agree": 3, "disagree": 0}, "mean_difference": -0.0467, "mean_absolute_difference_as_percent_of_the_mean_size": 0.8, "mean_absolute_difference_in_changes_between_members_as_percent_of_their_mean_size": 6.9}, "CCSD(T) against ωB97M-V": {"on_each_member's_sign": {"agree": 3, "disagree": 0}, "on_each_pair's_order": {"agree": 3, "disagree": 0}, "mean_difference": -0.17, "mean_absolute_difference_as_percent_of_the_mean_size": 2.7, "mean_absolute_difference_in_changes_between_members_as_percent_of_their_mean_size": 8.8}}}]}